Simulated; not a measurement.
{"reaction": "ZnMe(O2CH) → ZnHMe + CO2", "what": "β-Hydride elimination from O2CH in (formato)(methyl)zinc, in the gas", "ligands": {"Me": "methyl", "O2CH": "formato"}, "about": "Each species is calculated as one uncharged molecule in vacuum, in its lowest form found, whatever its form in a real solid, liquid or vapour. Molecules are chosen to fill series, and some have never been made.", "series": ["β-Hydride elimination from X in ZnMeX, in the gas"], "method": {"program": "The DFT code, in Gaussian basis sets, with all electrons and scalar relativity (X2C).", "structures": "Shapes, conformers and spins were searched with the learned potential OrbMol-v2. The lowest few of each spin were then relaxed in PBE0-D3(BJ), which also gave the harmonic vibrations. That used x2c-TZVPPall on C and H, and the energies' basis on other atoms.", "energies": "Single points on those structures, each with a search for lower electronic states, in x2c-TZVPPall (quadruple zeta from K on) with added diffuse functions, and with no counterpoise correction. Open shells are unrestricted, and so is a singlet where that lowers it. Each species has the spin that is lowest in ωB97M-V, which is the main method. ωB97M(2) is a double hybrid.", "CCSD(T)": "On restricted Hartree–Fock orbitals, in x2c-TZVPPall, plus MP2's change on going to x2c-QZVPPall with added diffuse functions. Hf to Hg instead have cc-pwCVTZ-PP and cc-pwCVQZ-PP, with core potentials. The valence is correlated, with any shells just under it, and the rest is frozen. It isn't extrapolated to a complete basis.", "thermal_terms": "An ideal gas at 1 bar, of rigid rotors with PBE0-D3(BJ)'s unscaled harmonic vibrations. The entropy of modes under about 100 cm⁻¹ is damped by Grimme's formula. Only one conformer counts, so entropies and free energies of floppy molecules are rough. All the methods share these terms, and the spin–orbit shift.", "charges_and_bond_orders": "Intrinsic charges and spin populations come from the DFT code's own form of intrinsic atomic orbitals, and bond orders are Wiberg–Mayer indices in similar orbitals.", "spin_orbit_coupling": "Only degenerate radicals' first-order lowering is counted, from their PBE0 orbitals, or for a free atom from the DFT code's built-in PBE atom."}, "check_against_measurements": "This kind of step is unchecked, as the check had no such case. On 16 measured enthalpies of reductive elimination (of H2, CH4, SiH4 or a halogen, mostly from groups 13 and 14), ωB97M-V is off by a mean of 11 kJ/mol (3.7%), and passes the marks that were set beforehand.", "check_of_the_search": "Of 139 random reactions that were searched again, with 2.5 times the effort and other random starts, 0 of 263 species and 2 of 32 saddles came out over 4 kJ/mol lower. The largest fall in a barrier was 41 kJ/mol (13%). The reaction enthalpies moved by a mean of 0.1 kJ/mol (0.04%). That leaves out 1 whose repeat hadn't ended.", "products_less_reactants": {"enthalpy_at_298_K_kJ_per_mol": {"ωB97M-V": 72.0, "PBE0-D3(BJ)": 73.6, "r²SCAN-D4": 69.1, "ωB97M(2)": 70.6, "CCSD(T)": 82.1}, "agreement": "The 5 values agree on its sign. They span 13 kJ/mol, or 18% of ωB97M-V's.", "its_parts_kJ_per_mol": {"ωB97M-V electronic energy": 86.3, "spin–orbit shift": 0.0, "PBE0-D3(BJ) zero-point energy": -14.9, "heating to 298 K": 0.6}, "PBE0-D3(BJ)_entropy_at_298_K_J_per_mol_K": 122, "ωB97M-V_Gibbs_energy_at_1_bar_kJ_per_mol": {"298 K": 36, "500 K": 9, "700 K": -19}, "D3(BJ)_dispersion's_part_of_PBE0's_value_kJ_per_mol": 4.3}, "barrier": {"path": "One step, in the reactant's spin, in which a hydrogen moves from the ligand's β carbon to the centre, through a four-membered ring. No other mechanism was searched, and one may be faster.", "search": "It's the lowest found in 16 tries with the learned potential OrbMol-v2, refined in PBE0-D3(BJ). It was followed downhill to both sides in PBE0-D3(BJ) too.", "check_against_measurements": "This reaction counts as unchecked, as the check had too few cases like it. A check on 9 measured activation energies (of β-hydride elimination from alkyls of B, Al and Ga, and of the decay of SiH4, Si2H6 and GeH4) missed its marks, as only 5 gave a saddle in PBE0. With ωB97M-V added for such saddles, 9 of the same cases give one, and ωB97M-V is off by a mean of 10 kJ/mol (6.3%), and most on Si2H6, whose saddle lies under its products. Its changes between like molecules are 83% off, and too few are clear for a verdict.", "from_the_separate_reactants_to_the_saddle_without_tunnelling": {"enthalpy_at_298_K_kJ_per_mol": {"ωB97M-V": 143.3, "PBE0-D3(BJ)": 131.8, "r²SCAN-D4": 121.7, "ωB97M(2)": 145.4, "CCSD(T)": 150.2}, "agreement": "The 5 values agree on its sign. They span 28 kJ/mol, or 20% of ωB97M-V's.", "its_parts_kJ_per_mol": {"ωB97M-V electronic energy": 157.6, "spin–orbit shift": 0.0, "PBE0-D3(BJ) zero-point energy": -13.8, "heating to 298 K": -0.5}, "PBE0-D3(BJ)_entropy_at_298_K_J_per_mol_K": 3, "ωB97M-V_Gibbs_energy_at_1_bar_kJ_per_mol": {"298 K": 142, "500 K": 141, "700 K": 141}, "D3(BJ)_dispersion's_part_of_PBE0's_value_kJ_per_mol": -0.7}, "saddle_in_PBE0-D3(BJ)": {"imaginary_wavenumber_cm⁻¹": 451, "breaking": [{"bond": "C–H", "length_Å": 1.515, "order": 0.43}, {"bond": "Zn–O", "length_Å": 2.163, "order": 0.08}], "forming": [{"bond": "Zn–H", "length_Å": 1.653, "order": 0.22}], "moving_hydrogen's_intrinsic_charge_e": -0.33, "centre's_intrinsic_charge_e": 1.23, "atoms_Å": "Zn 0.000 0.000 0.000; C 0.718 -0.805 1.588; H 1.798 -0.652 1.620; H 0.519 -1.878 1.576; H 0.276 -0.370 2.484; O -0.075 -0.781 -2.015; C -0.620 0.270 -2.301; O -1.108 0.946 -3.126; H -0.718 1.079 -1.025"}}, "rates": {"method": "Transition-state theory for this one path, with no tunnelling or recrossing. It's capped where the step or its reverse would outrun the collisions of hard spheres 5 Å across. It's the forward rate alone, in the high-pressure limit, so a small molecule at a reactor's pressure can be far slower, and a surface far faster. The rates aren't checked against measurements, and an error of 10 kJ/mol changes one 8-fold at 300 °C. The methods share their entropies, whose error can be tenfold too, and isn't in the spread.", "200 °C": {"log10_of_the_rate_per_s": {"ωB97M-V": -2.6, "PBE0-D3(BJ)": -1.4, "r²SCAN-D4": -0.3, "ωB97M(2)": -2.9, "CCSD(T)": -3.4}, "spread_across_methods_in_powers_of_ten": 3.1, "in_ωB97M-V": {"set_by": "the saddle", "ΔH_kJ_per_mol": 143, "log10_of_the_prefactor_of_exp(−ΔH/RT)_per_s": 13.2}}, "300 °C": {"log10_of_the_rate_per_s": {"ωB97M-V": 0.2, "PBE0-D3(BJ)": 1.3, "r²SCAN-D4": 2.2, "ωB97M(2)": 0.0, "CCSD(T)": -0.4}, "spread_across_methods_in_powers_of_ten": 2.6, "in_ωB97M-V": {"set_by": "the saddle", "ΔH_kJ_per_mol": 143, "log10_of_the_prefactor_of_exp(−ΔH/RT)_per_s": 13.2}}, "400 °C": {"log10_of_the_rate_per_s": {"ωB97M-V": 2.2, "PBE0-D3(BJ)": 3.1, "r²SCAN-D4": 3.9, "ωB97M(2)": 2.1, "CCSD(T)": 1.7}, "spread_across_methods_in_powers_of_ten": 2.2, "in_ωB97M-V": {"set_by": "the saddle", "ΔH_kJ_per_mol": 143, "log10_of_the_prefactor_of_exp(−ΔH/RT)_per_s": 13.3}}}, "species": [{"species": "ZnMe(O2CH)", "name": "(formato)(methyl)zinc", "formula": "C2H4O2Zn", "spin": "singlet", "starts_relaxed": {"by the learned potential": 24, "by DFT, until clearly higher": 1}, "in_PBE0-D3(BJ)": {"bonds_to_the_centre": [{"ligand": "Me", "count": 1, "distances_Å": {"Zn–C": 1.919}, "bond_order": 0.68, "relaxed_force_constant_N_per_m": 235, "ligand's_intrinsic_charge_e": -0.52}, {"ligand": "O2CH", "count": 1, "binds": "by 2 of its 2 possible donor atoms", "distances_Å": {"Zn–O": [2.051, 2.052]}, "sum_of_those_bonds'_orders": 0.34, "ligand's_intrinsic_charge_e": -0.77}], "angles_degrees": {"C–Zn–O": [148], "O–Zn–O": [64]}, "centre's_charge_e": {"intrinsic": 1.29, "Bader": 1.04}, "dipole_moment_D": 0.24, "highest_filled_level_eV": -8.15, "orbital_gap_eV": 7.64, "zero_point_energy_kJ_per_mol": 154.9, "entropy_at_298_K_J_per_mol_K": 345, "strongest_harmonic_infrared_bands_[cm⁻¹,km/mol]": [[844, 51], [1320, 43], [1420, 100], [1626, 373], [3076, 60]], "atoms_Å": "Zn 0.000 0.000 0.000; C 0.435 -0.837 1.671; H 1.510 -0.804 1.849; H 0.118 -1.881 1.665; H -0.072 -0.331 2.494; O 0.636 0.605 -1.855; C -0.530 1.031 -2.050; O -1.417 0.913 -1.168; H -0.777 1.513 -3.004"}}, {"species": "ZnHMe", "name": "hydrido(methyl)zinc", "formula": "CH4Zn", "spin": "singlet", "starts_relaxed": {"by the learned potential": 24, "by DFT, until clearly higher": 3}, "in_PBE0-D3(BJ)": {"bonds_to_the_centre": [{"ligand": "H", "count": 1, "distances_Å": {"Zn–H": 1.526}, "bond_order": 0.55, "relaxed_force_constant_N_per_m": 220, "ligand's_intrinsic_charge_e": -0.51}, {"ligand": "Me", "count": 1, "distances_Å": {"Zn–C": 1.926}, "bond_order": 0.51, "relaxed_force_constant_N_per_m": 231, "ligand's_intrinsic_charge_e": -0.58}], "angles_degrees": {"C–Zn–H": [180]}, "centre's_charge_e": {"intrinsic": 1.1, "Bader": 0.77}, "dipole_moment_D": 0.49, "highest_filled_level_eV": -7.56, "orbital_gap_eV": 7.21, "zero_point_energy_kJ_per_mol": 108.8, "entropy_at_298_K_J_per_mol_K": 253, "strongest_harmonic_infrared_bands_[cm⁻¹,km/mol]": [[438, 75], [574, 15], [706, 131], [1940, 223], [3123, 22]], "atoms_Å": "Zn 0.000 0.000 0.000; H -0.489 -0.570 1.329; C 0.618 0.719 -1.676; H -0.087 0.501 -2.482; H 1.585 0.294 -1.955; H 0.734 1.804 -1.620"}}, {"species": "CO2", "name": "carbon dioxide", "formula": "CO2", "smiles": "O=C=O", "spin": "singlet"}], "run_times": ["search over shapes, conformers and spins, with the learned potential OrbMol-v2, 3 runs (3 to 9 atoms): 7 to 45 s each on 4 vCPUs (AMD EPYC, Intel Xeon).", "PBE0-D3(BJ) relaxations and vibrations, in the DFT code, 3 runs (3 to 9 atoms): 24 to 114 s each on 4 vCPUs (AMD EPYC).", "single points in four functionals, with PBE0's charges and bond orders, in the DFT code, 4 runs (3 to 9 atoms): 18 to 94 s each on 4 vCPUs (AMD EPYC).", "CCSD(T) in a triple-zeta basis, and MP2 in a quadruple-zeta one, in the DFT code, 3 runs (6 to 9 atoms): 12 to 96 s each on 8 vCPUs (AMD EPYC).", "CCSD(T) in a triple-zeta basis, and MP2 in a quadruple-zeta one, in the DFT code (3 atoms): 6 s on 4 vCPUs (AMD EPYC).", "search for the saddle point, with the learned potential OrbMol-v2 (9 atoms): 118 s on 4 vCPUs (AMD EPYC).", "PBE0-D3(BJ) saddle search and vibrations, in the DFT code (9 atoms): 316 s on 4 vCPUs (AMD EPYC)."]}